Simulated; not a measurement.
{"formula": "AuAsTe2", "space_group": "P2", "property": "Bader charges", "method": {"name": "r²SCAN+rVV10, with Bader's analysis of the density", "program": "our DFT code", "known_error": "In our tests on over 100 crystals, our DFT code's and VASP's mean charges of an element differed by 0.01 e in the median, and by about 0.3 e at most, in perchlorates, where our DFT code's match a calculation with all the electrons."}, "notes": ["A Bader charge is not an oxidation state: in a salt it's usually smaller, and in an alloy it also counts how the atoms share the space.", "Our own script averages the atoms' charges, and gives any maximum of the density on a bond between two like atoms of a non-metal or metalloid to those atoms.", "The values leave out spin–orbit coupling.", "The remaining notes are on the crystal's structure and ground state.", "Without spin–orbit coupling, a narrow gap in r²SCAN+rVV10 of a compound of Sb, Te, Hg or Tl can be too wide as well as too narrow."], "values": {"mean_charges_e": {"Au": -0.2, "As": 0.19, "Te": 0.01}, "mean_basin_volumes_Å3": {"Au": 31.8, "As": 21.3, "Te": 33.7}}, "structure": {"cell": {"a": 7.119, "b": 4.428, "c": 7.707, "beta": 97.41}, "sites": [["Au", "2e", 0.2164, 0, 0.5049], ["As", "1a", 0, 0.8527, 0], ["As", "1c", 0.5, 0.1253, 0], ["Te", "2e", 0.1893, 0.2677, 0.2075], ["Te", "2e", 0.3081, 0.7173, 0.7943]], "relaxed_in": "r²SCAN+rVV10", "starting_structure": "a calculated one from the Alexandria database"}, "ground_state": {"method": "r²SCAN+rVV10", "program": "our DFT code", "energy_above_hull_meV_per_atom": 123, "magnetic_order": "none"}, "run_times": {"this_property": ["Our DFT code, r²SCAN+rVV10 single point with Bader charges (8 atoms, 168 k-points): 75 s on 4 vCPUs (Intel Xeon)."]}}